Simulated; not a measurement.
{"formula": "RbCoC4O4", "space_group": "C2/c", "property": "spin–orbit splittings at the band edges", "method": {"name": "r²SCAN with spin–orbit coupling", "program": "dft", "known_error": "In our tests on 11 semiconductors with no atom heavier than tellurium, r²SCAN's split-off energies were typically 5% under the measured ones (in Carrier and Wei, arXiv:cond-mat/0403409), while its gaps are usually too narrow, and its spin splittings have had only one test against measurement (Sakano et al., arXiv:1205.3005)."}, "notes": ["The bands, and so the gap, were made self-consistent with spin–orbit coupling, with no atom moved.", "The crystal has an inversion, which with time reversal keeps every level twofold, so no band's spins are split.", "Coordinates of k are in the reciprocal axes of the conventional cell.", "The remaining notes are on the crystal's structure and ground state.", "The gap in r²SCAN is typically 20 to 30% too narrow, by our tests."], "structure": {"cell": {"a": 22.287, "b": 5.852, "c": 14.389, "beta": 125.71}, "sites": [["Rb", "8f", 0.1721, 0.045, 0.0607], ["Co", "8f", 0.1243, 0.2909, 0.2626], ["C", "8f", 0.0393, 0.1674, 0.1566], ["C", "8f", 0.1081, 0.4573, 0.3465], ["C", "8f", 0.1518, 0.4851, 0.2033], ["C", "8f", 0.1863, 0.0722, 0.3421], ["O", "8f", 0.0176, 0.0887, 0.4122], ["O", "8f", 0.0969, 0.4276, 0.9001], ["O", "8f", 0.1711, 0.3782, 0.6672], ["O", "8f", 0.2261, 0.077, 0.8976]], "relaxed_in": "r²SCAN", "starting_structure": "a measured one from the Crystallography Open Database"}, "values": {"r²SCAN_gap_without_the_coupling_eV": 4.2, "r²SCAN_gap_with_the_coupling_eV": 4.2, "valence_top_at": "near k = (0, 0.44, 0)", "conduction_bottom_at": "near k = (0.83, 0.39, 0)", "valence_spin_splitting_meV": 0, "valence_spin_splitting_coefficient_α_eV_Å": 0, "conduction_spin_splitting_meV": 0, "conduction_spin_splitting_coefficient_α_eV_Å": 0}, "ground_state": {"method": "r²SCAN", "program": "dft", "energy_above_hull_meV_per_atom": 257, "magnetic_order": "none"}, "notes_on_the_results": {"notes": ["Without the coupling, neither edge is a threefold level that lies clear of the other bands, so no split-off energy is given."]}, "run_times": {"this_property": ["r²SCAN+SOC single point with band energies (40 atoms, 12 k-points, with a search for the band edges over many further k-points): 53 s on 16 vCPUs (AMD EPYC)."]}}